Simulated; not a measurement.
{"formula": "Ca3GaSn12", "space_group": "P4/mmm", "property": "optical response and colour of a metal", "method": {"name": "r²SCAN", "program": "dft", "known_error": "In our tests on 21 metals, its reflectance near 633 nm missed the measured one by 4 percentage points in the median, but by 19 to 28 in copper, TiN and AuAl₂, and in an earlier test by 38 in VN."}, "notes": ["The spectrum is that of independent particles, without local fields or spin–orbit coupling. The free electrons' damping isn't calculated, but taken as 0.1 eV. The transitions between bands are smeared by 0.1 eV, and their lifetimes, which would smooth peaks and dips, are left out.", "A reflectance is a flat surface's at normal incidence, and the colour is that of its mirror reflection in daylight. They and ε are means over polarisations. The film is free-standing and has that mean ε, and the sunlight is AM1.5G. The sphere is far smaller than the wavelength, and a value for a range is a mean over photon energy.", "The lowest plasmon is taken as the first energy at which ε₁ rises through zero with an ε₂ under 2, or under 5 if that zero is sharp. The strongest peak of energy loss can lie far higher. Over 8 eV ε₁ often grazes zero, so the plasmon can be many eV wide, and another zero could have counted. Its energy hasn't been tested against measurement.", "The remaining notes are on the crystal's structure and ground state.", "r²SCAN puts grey tin, the reference for Sn, about 0.1 eV per atom too far below white tin, the metal (against the real difference in Mehl et al., arXiv:2010.07168). So a metal's formation energy can be about 0.1 eV too high for each Sn atom, as our fit to measured intermetallics also finds, with a wide scatter. That changes its energy above the hull only where elemental Sn is a competing phase."], "values": {"unscreened_plasma_energy_of_free_electrons_eV": 4.89, "least_unscreened_plasma_energy_over_polarisations_eV": 4.52, "polarisation_of_plasmon_and_onset": "across c", "lowest_plasmon_eV": 13.19, "interband_onset_eV": null, "reflectance_percent": {"450 nm": 80, "550 nm": 83, "633 nm": 84, "650 nm": 84}, "permittivity_at_633_nm": {"ε1": -34, "ε2": 21}, "interband_ε2": {"0.5 eV": 210, "0.75 eV": 189, "1 eV": 108, "1.25 eV": 57, "1.5 eV": 38, "2 eV": 20, "3 eV": 8.5, "5 eV": 3.9}, "plasmonic_quality_−ε1/ε2_at_633_nm": 1.6, "colour_CIELAB": {"L*": 93, "a*": 0, "b*": 2, "C*": 2}, "sunlight_absorbed_by_an_opaque_piece_percent": 17, "daylight_through_a_10_nm_film_percent": 16, "width_of_hyperbolic_range_eV": 0.0, "absorption_of_a_small_sphere_in_water_um2_per_um3": {"400 to 700 nm": 7.7, "700 to 1350 nm": 1.4}, "mean_interband_ε2_from_800_to_2500_nm": 116}, "structure": {"cell": {"a": 4.711, "c": 18.992}, "sites": [["Ca", "1a", 0, 0, 0], ["Ca", "2g", 0, 0, 0.2493], ["Ga", "1b", 0, 0, 0.5], ["Sn", "1c", 0.5, 0.5, 0], ["Sn", "1d", 0.5, 0.5, 0.5], ["Sn", "2h", 0.5, 0.5, 0.2534], ["Sn", "4i", 0, 0.5, 0.1253], ["Sn", "4i", 0, 0.5, 0.3794]], "relaxed_in": "r²SCAN", "starting_structure": "a calculated one from the Alexandria database"}, "ground_state": {"method": "r²SCAN", "program": "dft", "energy_above_hull_meV_per_atom": 120, "magnetic_order": "none"}, "notes_on_the_results": {"notes": ["The free electrons' plasma energy is 4.89 eV (5.1 across c and 4.5 along c). The plasmon is given for light polarised across c, where the crystal conducts best. With the transitions between bands, the lowest plasmon lies at 13.19 eV, where that polarisation's ε₁ rises through zero and ε₂, with the free electrons' part, is 0.16.", "For light polarised across c, the ε₂ of the transitions between bands is already over 1 at 0.3 eV, the lowest energy that is looked at, so no onset is given. A clear window, in which it stays under 1 just above the plasmon, is looked for only where the plasmon lies under 5 eV.", "At 633 nm, depending on the polarisation, it reflects 85% across c and 83% along c, a contrast of 2 points.", "The absorption of a small sphere of it in water has no strong, clear peak between 0.5 and 5 eV, but rises to 105 μm² per μm³ by 5 eV. The sphere's plasmon needs ε₁ near −3.5 and a small ε₂.", "From 0.46 eV to 0.69 eV, ε₁ is negative for one polarisation and positive for another. But to count as hyperbolic it has to be larger in size than ε₂ in both, and no such range is 0.05 eV wide. Within that stretch it comes nearest at 0.60 eV, where ε is −42 + 226i across c and 13 + 206i along c."]}, "run_times": {"this_property": ["r²SCAN single point with independent-particle optics (16 atoms, 243 k-points, 238 bands, k·p interpolation between the k-points): 81 s on 16 vCPUs (Intel Xeon)."]}}